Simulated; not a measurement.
{"series": "Loss of vinyl from MCp2(vinyl) as a radical, in the gas", "what_changes": "the central atom, M", "about": "These values are gathered from the members' own records, and the series may have further members that aren't given here. A pair of members is compared in the methods that have both. The methods disagree on it if two put it in opposite orders, each by more than any stated margin, and it's otherwise too close to tell if one is within that margin. Signs are counted likewise. A percentage is null where the mean size is within the margin. Agreement between methods doesn't show that they're right.", "quantities": [{"quantity": "the reaction's enthalpy at 298 K, in kJ/mol", "methods_and_checks": ["Single points, in Gaussian bases, on PBE0-D3(BJ) structures, with shared vibrational and spin–orbit terms. CCSD(T) is in a triple-zeta basis, with MP2's correction to quadruple zeta. A member may never have been made. The check that follows covers only the members that are marked as within it. On 30 measured transition metals' bond enthalpies (nearly all to F, Cl or methyl, and none of them to Zr or Hf), ωB97M-V is off by a mean of 18 kJ/mol (4.8%), and passes the marks that were set beforehand."], "members": [{"member": "ScCp2(vinyl)", "ωB97M-V": 298.4, "PBE0-D3(BJ)": 287.8, "r²SCAN-D4": 282.2, "ωB97M(2)": 313.0, "CCSD(T)": 314.5}, {"member": "YCp2(vinyl)", "note": "The DFT code warned of YCp2 in CCSD(T) (large singles), so that method's value is less sure.", "ωB97M-V": 353.3, "PBE0-D3(BJ)": 330.5, "r²SCAN-D4": 323.7, "ωB97M(2)": 342.8, "CCSD(T)": 345.9}, {"member": "LaCp2(vinyl)", "note": "CCSD(T) is unsure for LaCp2, whose T1 diagnostic is 0.070.", "ωB97M-V": 339.4, "PBE0-D3(BJ)": 313.5, "r²SCAN-D4": 303.7, "ωB97M(2)": 330.8, "CCSD(T)": 334.0}], "agreement": {"margin": 4.0, "all methods": {"on_each_member's_sign": {"agree": 3, "disagree": 0}, "on_each_pair's_order": {"agree": 3, "disagree": 0}}, "PBE0-D3(BJ) against ωB97M-V": {"on_each_member's_sign": {"agree": 3, "disagree": 0}, "on_each_pair's_order": {"agree": 3, "disagree": 0}, "mean_difference": -19.8, "mean_absolute_difference_as_percent_of_the_mean_size": 6.0, "mean_absolute_difference_in_changes_between_members_as_percent_of_their_mean_size": 27.9}, "r²SCAN-D4 against ωB97M-V": {"on_each_member's_sign": {"agree": 3, "disagree": 0}, "on_each_pair's_order": {"agree": 3, "disagree": 0}, "mean_difference": -27.2, "mean_absolute_difference_as_percent_of_the_mean_size": 8.2, "mean_absolute_difference_in_changes_between_members_as_percent_of_their_mean_size": 35.5}, "ωB97M(2) against ωB97M-V": {"on_each_member's_sign": {"agree": 3, "disagree": 0}, "on_each_pair's_order": {"agree": 3, "disagree": 0}, "mean_difference": -1.5, "mean_absolute_difference_as_percent_of_the_mean_size": 3.4, "mean_absolute_difference_in_changes_between_members_as_percent_of_their_mean_size": 45.7}, "CCSD(T) against ωB97M-V": {"on_each_member's_sign": {"agree": 3, "disagree": 0}, "on_each_pair's_order": {"agree": 3, "disagree": 0}, "mean_difference": 1.1, "mean_absolute_difference_as_percent_of_the_mean_size": 2.9, "mean_absolute_difference_in_changes_between_members_as_percent_of_their_mean_size": 42.8}}}, {"quantity": "the length of the bond that breaks, in Å", "methods_and_checks": ["Relaxed in PBE0-D3(BJ), in the DFT code. On 33 measured gas-phase bond lengths, PBE0-D3(BJ) is off by a mean of 0.009 Å (0.5%), and passes the marks that were set beforehand."], "members": [{"member": "ScCp2(vinyl)", "PBE0-D3(BJ)": 2.221}, {"member": "YCp2(vinyl)", "PBE0-D3(BJ)": 2.321}, {"member": "LaCp2(vinyl)", "PBE0-D3(BJ)": 2.441}]}]}